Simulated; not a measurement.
{"formula": "TaVO5", "space_group": "Pnma", "property": "large polarons", "method": {"name": "r²SCAN, by Fröhlich's model and Feynman's solution of it, from the band masses, the Born charges and the vibrations at Γ", "program": "dft", "known_error": "In our tests on six simple semiconductors and halides, the electrons' coupling lay within 20% of the value that follows from measurements in five (listed by Devreese, arXiv:cond-mat/0004497) and was half of it in CuCl (whose measured phonon we took from memory), and holes, edges of d or f bands and compounds of Pb, Bi or Po weren't tested."}, "notes": ["Spin–orbit coupling is left out. Where the edge is made of the p, d or f levels of Ta, it can change a mass severalfold, and the other values change with the mass.", "Masses are in electron masses, at the polar phonons' energy from each band edge, and α is the Fröhlich coupling. The model leaves out short-range forces, which can trap a carrier whatever its α.", "Here k is in the reciprocal vectors of the cell that is given.", "The remaining notes are on the crystal's structure and ground state.", "In our tests on thirteen oxides of pentavalent V, the gap in r²SCAN was from 13% narrower than the measured one to 30% wider, and more often wider."], "caution": "Some of these results are doubtful; see the notes after them.", "values": {"electron_frohlich_coupling": null, "electron_polaron_binding_meV": null, "electron_polaron_mass_m_e": null, "hole_frohlich_coupling": null, "hole_polaron_binding_meV": null, "hole_polaron_mass_m_e": null, "mean_longitudinal_polar_phonon_meV": null}, "structure": {"cell": {"a": 11.896, "b": 5.549, "c": 6.975}, "sites": [["Ta", "4c", 0.0586, 0.25, 0.1573], ["V", "4c", 0.3456, 0.25, 0.9701], ["O", "4a", 0, 0, 0], ["O", "4c", 0.2046, 0.25, 0.0276], ["O", "4c", 0.4233, 0.25, 0.1767], ["O", "8d", 0.1238, -0.0006, 0.3417]], "relaxed_in": "r²SCAN", "starting_structure": "a measured one from the Crystallography Open Database"}, "ground_state": {"method": "r²SCAN", "program": "dft", "energy_above_hull_meV_per_atom": 0, "magnetic_order": "none"}, "notes_on_the_results": {"notes": ["A vibration at Γ is too near zero to tell whether the crystal would distort. It lies at 21i cm⁻¹, and its kinetic energy is 86% O and 10% V.", "ε∞ is 4.38. What follows is for the undistorted crystal, and leaves out any vibration that stays imaginary with the long wave's own field. By the others, 1/ε∞ − 1/ε₀, as a mean over directions, is 0.200. The longitudinal polar modes that screen most lie between 35 and 125 meV. One mean stands for them only roughly. Of all this, only ε∞ counts as a value.", "Electrons, at Γ: the conductivity mass is 0.76, and α uses ⟨√m⟩² = 0.77. Summed over the polar modes, α is 2.69, and with a mean phonon of 69 meV the length √(ħ/2mω) is 8.5 Å. The polaron is bound by 193 meV, and its mass is 1.3. None of these numbers for the electrons counts as a value, since the crystal may distort.", "Holes, at the zone-boundary point k = (0.5, 0, 0.5): the conductivity mass is 2.3, and α uses ⟨√m⟩² = 3.3, over 2 bands. Summed over the polar modes, α is 5.36, and with a mean phonon of 72 meV the length √(ħ/2mω) is 4.0 Å. The polaron is bound by 417 meV, and its mass is 56. With the band's anisotropy, the coupling is taken to add to the polaron's mass as α = 7.68 would in a round band. The bands' mixing, which is left out, would make the polaron heavier. By direction and band, the masses run from about 1.2 to 17 or more, so one mass stands for them only roughly. The polaron's mass is unsure, since at so strong a coupling it rises steeply with any error in α, and the carrier may trap itself. None of these numbers for the holes counts as a value, since the crystal may distort, and since in r²SCAN another valley, or a flat stretch of the band, lies within 0.05 eV of their edge, and the model leaves that out."]}, "run_times": {"this_property": ["r²SCAN DFPT Γ-point phonons, permittivity and Born charges with their ground state (28 atoms, 36 k-points, 144-point k-mesh for the field's response in a reduced basis): 11 min on 16 vCPUs (AMD EPYC).", "r²SCAN single point with band energies, 2 runs (28 atoms, 24 k-points, bands at 56 k-points): 26 to 30 s each on 16 vCPUs (AMD EPYC).", "r²SCAN single point with band energies, 2 runs (28 atoms, 24 k-points, bands at 4 k-points): 19 to 22 s each on 4 vCPUs (AMD EPYC).", "Together these used 3.1 vCPU-hours."]}}